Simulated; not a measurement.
{"property": "core-level binding energies and their shifts (XPS)", "surface": "amorphous SiO₂ with 4.1 OH per nm²", "species": "Hf(OEt)4 (tetraethoxohafnium), after a reaction on the surface. It is split into C6H15HfO3 (bonded to the surface's O) and C2H5O (bonded to the surface's Si). Within the adsorbate 1 Hf–O bond opened. Within the slab 1 Si–O bond opened.", "structure_from": "r²SCAN+rVV10 in our DFT code relaxed it, after a search with a learned potential. That search was for the whole adsorbate and met this product on the way, so other products may lie lower, and the barrier to it wasn't calculated. In that functional it lies at -1.97 eV from the clean slab and the free adsorbate.", "series": ["Core levels of the products of the adsorption of compounds of Hf on amorphous SiO₂ with 4.1 OH per nm², changing the ligands", "Core levels of the products of the adsorption of Hf(OEt)4 on the metals, nitrides and oxides that meet in selective deposition, changing the surface", "Core levels of the products of the adsorption of Hf(OEt)4 on amorphous SiO₂, changing how the surface is ended"], "slab": "The slab was cut from a glass that the learned potential PET-MAD-S 1.6 quenched from the melt, and that r²SCAN+rVV10 relaxed to zero stress. Its lower part is held, and the cut bonds there are capped with H or OH. That potential chose which silanols to condense, and annealed the top, and r²SCAN+rVV10 then chose among several forms. The cell holds 2 copies of that patch, and the counts and areas in its description are for one. Here its cell has 124 O, 58 Si, 44 H, Hf and 8 C in all, on 2.90 nm², which makes 0.34 of the added species per nm². This is one patch of 1.5 nm² of one glass, whose sites differ from each other and from other patches'. It has strained small rings, and hollows about 5 Å deep. The clean face is metastable, as a rearranged form of a slab of 101 atoms lies about 1.6 eV lower in r²SCAN+rVV10.", "definition": "A binding energy is the energy that takes one electron out of that atom's core shell, with the other electrons relaxed and the nuclei held, as in the main line of an X-ray photoelectron spectrum (XPS). It counts from the clean face's vacuum level, with the substrate's own lines held where they are on the clean face, as spectra are aligned in practice. A measured spectrum counts from the sample's Fermi level, and so lies several eV lower, so it's the distances between the lines here, the substrate's included, that compare with one. A shift is this line less the other, so that a positive one is a higher binding energy. Its initial-state part is the change in the depth of the shell's Kohn–Sham level without a hole, and its final-state part is the rest, which is negative where the hole is better screened. Satellites, multiplets and vibrations are left out.", "method": "Plane-wave PAW DFT in VASP 6.6.1, in r²SCAN, HSE06 and PBEsol, all on that one structure, with a cutoff of 450 eV, real-space projectors, Gaussian smearing of 0.05 eV, the Γ point, and the Coulomb kernel cut off across the vacuum. The PAW files are O, Si_GW, H, Hf_sv_GW and C. Each energy is the difference of two self-consistent total energies, with and without the hole (ΔSCF). The hole is spherical and has no spin, and the rest of the core is frozen. The runs have no spin. The electron leaves the slab. Our own classical correction turns the thin slab, with a hole in every cell, into a thick solid with one hole. It treats the hole as a charge in a layered dielectric (after Komsa and Pasquarello, Phys. Rev. Lett. 110, 095505, 2013), whose permittivity is the slab's own answer to a field in r²SCAN. With a hole the bands' fillings are held, with few or no empty bands, so VASP's warnings of too few bands and of their order are expected. The energy is minimised until a step gains under 3 meV, or for at most 16 steps (twice, if those still gain over 30), in PBEsol from the ground state's orbitals, and then in each other functional from the last one's. That aims at the state which grows out of the ground state, though where the hole pulls an empty level down, electrons can drift into it. Charges are Bader's, from critic2, and count the hole's own. They're only a rough guide to a shift, since a hole makes its atom's basin swell, and the border between two atoms of one element moves easily. So a species' gain of Bader electrons overstates what the hole draws from the slab, most of all where its atom is bonded to the surface. A bond here is a distance within about 0.4 Å of the sum of two covalent radii.", "scale": "The calculation gives only differences, so each functional is made to match one measured line of each element, which no shift depends on: Hf 4f7/2 at 14.2 eV from the Fermi level in hafnium (as given by the X-Ray Data Booklet), with HSE06 made to match r²SCAN on HfCl4 gas instead; O 1s at 539.9 eV in H2O gas (as given by Ozaki et al., 2016); C 1s at 290.84 eV in CH4 gas (as given by Wang and Chong, 2025); Si 2p3/2 at 107.1 eV in SiH4 gas (our estimate from the 107.3 eV that Ozaki et al., 2016 give for Si 2p, which we take for the doublet's centre). ", "known_errors": "Our lab check was on OH, water and small molecules on oxides, half of them on TiO₂. r²SCAN missed 14 measured shifts between two lines of one element in one sample by 0.30 eV on average, or 11% of their mean size (HSE06 by 0.31 eV and PBEsol by 0.29 eV), and by 1.1 at most, and had the right sign in 14 of the 14 of 0.2 eV or more. It missed 4 distances between lines of unlike elements by 0.34 eV on average, or 0.16% (HSE06 by 0.26 eV and PBEsol by 0.53 eV), and by 0.5 at most. That met our own marks. It had no case like this one, with such a species on this sort of substrate, so these values' errors may be larger. A transition metal's own line in a compound is less sure: r²SCAN missed 6 measured shifts of Ti, Cr, Fe and Co between gases by 0.45 eV on average, or 18% (HSE06 by 0.30 eV). The scale of Hf is set in a metallic crystal, and carries over to other materials less well. On such scales r²SCAN's binding energies of gases were off from measurements by -0.1 to +0.1 eV for Sn, -1.2 to -0.3 eV for Ti, -1.1 to -0.3 eV for Cr, +0.3 to +0.4 eV for Fe and +0.2 to +0.9 eV for Co (at most 0.3%), and no other element was tested. A distance between such a line and another element's has that error too, and shifts between like compounds should be surer. On the molecules by which we chose the PAW files, r²SCAN's shifts differed on average from those of all-electron PySCF, whose whole core relaxes, by 0.04 eV for Hf (2%; 3 molecules; 0.25 eV in the final-state part alone), 0.03 eV for O (2%; 8 molecules; 0.05 eV in the final-state part alone), 0.05 eV for C (1%; 10 molecules; 0.03 eV in the final-state part alone) and 0.18 eV for Si (7%; 6 molecules; 0.11 eV in the final-state part alone). In tests on a few insulators and semiconductors, a line moved by 0.03 eV on average and 0.16 at most with the holes twice as far apart, at the same coverage (21 holes, in PBEsol); by 0.03 eV on average and 0.10 at most with a thicker slab (9 holes, in PBEsol); by 0.01 eV on average and 0.08 at most with a finer k-mesh (15 holes, in PBEsol); by 0.03 eV on average and 0.13 at most with a cutoff of 600 eV and exact projectors (9 holes, in r²SCAN). Between our thin slabs of one compound, the distance of the substrate's own lines from each other varies by up to about 0.4 eV (0.7 in SrTiO₃). No shift of a surface species from a free molecule was checked against measurements, and such a one also has the error of the face's vacuum level. The lines are for this coverage, and include the field of the species in the other cells. In three PBEsol tests outside metals, a quarter of the coverage moved a line by 0.14 to 0.37 eV, or 14 to 27% of the species' change to the vacuum level. A line also depends on its structure: bonds 0.02 Å shorter moved one molecule's Hf 4f by 0.22 eV.", "substrate": {"about": "Its own lines are of a hole on one atom near the clean slab's middle, which is only 5 Å under its outermost atoms, moved by their initial-state shifts to the mean of that element's atoms there.", "binding_energy_eV": {"Si 2p3/2": {"r²SCAN": 108.86, "HSE06": 108.91, "PBEsol": 108.59}, "O 1s": {"r²SCAN": 538.2, "HSE06": 538.17, "PBEsol": 538.16}}, "standard_deviation_of_those_atoms'_levels_in_r²SCAN_eV": {"Si": 0.18, "O": 0.16}, "electronic_permittivity_in_the_slab's_middle_in_r²SCAN": 2.3, "change_of_the_vacuum_level_from_the_clean_face's_in_r²SCAN_eV": -0.19}, "lines": [{"line": "Hf 4f7/2", "atom": "Hf1", "which_is": "Hf in C8H20HfO4, bonded to 4 O, and to O of the surface", "atoms_like_it_with_itself": 1, "bond_lengths_ang": {"O": [1.91, 1.93, 1.94, 2.47], "surface O": [2.01]}, "height_over_the_clean_face's_outermost_heavy_atom_ang": 0.8, "binding_energy_eV": {"r²SCAN": 21.25, "HSE06": 21.27, "PBEsol": 20.9}, "shifts": [{"from": "free Hf(OEt)4's Hf bonded to 4 O", "eV": {"r²SCAN": -0.1, "HSE06": -0.1, "PBEsol": -0.13}, "initial-state_part_in_r²SCAN_eV": 0.46, "final-state_part_in_r²SCAN_eV": -0.56}], "in_r²SCAN": {"bader_charge_without_and_with_the_hole_e": [2.59, 2.75], "species'_gain_of_bader_electrons_with_the_hole": 0.19, "correction_for_the_hole's_images_already_included_eV": 1.54}}, {"line": "O 1s", "atom": "O2", "which_is": "O in C8H20HfO4, bonded to C and Hf, and to Si of the surface", "atoms_like_it_with_itself": 1, "bond_lengths_ang": {"C": [1.45], "Hf": [2.47], "surface Si": [1.64]}, "height_over_the_clean_face's_outermost_heavy_atom_ang": -0.2, "binding_energy_eV": {"r²SCAN": 538.32, "HSE06": 538.33, "PBEsol": 538.35}, "shifts": [{"from": "the substrate's own line", "eV": {"r²SCAN": 0.12, "HSE06": 0.16, "PBEsol": 0.19}, "initial-state_part_in_r²SCAN_eV": 0.29, "final-state_part_in_r²SCAN_eV": -0.17}, {"from": "free Hf(OEt)4's O bonded to C and Hf (the mean of 4 such atoms, at 536.63 eV in r²SCAN, which lie from 536.56 to 536.74)", "eV": {"r²SCAN": 1.7, "HSE06": 1.72, "PBEsol": 1.61}, "initial-state_part_in_r²SCAN_eV": 1.97, "final-state_part_in_r²SCAN_eV": -0.27}], "in_r²SCAN": {"bader_charge_without_and_with_the_hole_e": [-1.4, -0.8], "species'_gain_of_bader_electrons_with_the_hole": 0.16, "correction_for_the_hole's_images_already_included_eV": 1.48}}, {"line": "C 1s", "atom": "C3", "which_is": "C in C8H20HfO4, bonded to 2 H, O and C", "atoms_like_it_with_itself": 3, "bond_lengths_ang": {"H": [1.1, 1.1], "O": [1.41], "C": [1.52]}, "height_over_the_clean_face's_outermost_heavy_atom_ang": 1.0, "binding_energy_eV": {"r²SCAN": 291.37, "HSE06": 291.4, "PBEsol": 291.36}, "shifts": [{"from": "free Hf(OEt)4's C bonded to 2 H, O and C", "eV": {"r²SCAN": -0.49, "HSE06": -0.5, "PBEsol": -0.49}, "initial-state_part_in_r²SCAN_eV": 0.08, "final-state_part_in_r²SCAN_eV": -0.57}], "in_r²SCAN": {"bader_charge_without_and_with_the_hole_e": [0.62, -0.51], "species'_gain_of_bader_electrons_with_the_hole": 0.06, "range_of_the_like_atoms'_initial-state_shifts_from_this_one_eV": [-0.16, 0.19], "correction_for_the_hole's_images_already_included_eV": 1.54}}, {"line": "C 1s", "atom": "C4", "which_is": "C in C8H20HfO4, bonded to 2 H, O and C", "atoms_like_it_with_itself": 1, "bond_lengths_ang": {"H": [1.09, 1.09], "O": [1.45], "C": [1.51]}, "height_over_the_clean_face's_outermost_heavy_atom_ang": 0.5, "binding_energy_eV": {"r²SCAN": 292.2, "HSE06": 292.28, "PBEsol": 292.11}, "shifts": [{"from": "free Hf(OEt)4's C bonded to 2 H, O and C", "eV": {"r²SCAN": 0.35, "HSE06": 0.38, "PBEsol": 0.26}, "initial-state_part_in_r²SCAN_eV": 1.03, "final-state_part_in_r²SCAN_eV": -0.68}], "in_r²SCAN": {"bader_charge_without_and_with_the_hole_e": [0.47, -0.57], "species'_gain_of_bader_electrons_with_the_hole": 0.1, "correction_for_the_hole's_images_already_included_eV": 1.51}}, {"line": "O 1s", "atom": "O5", "which_is": "O in C8H20HfO4, bonded to C and Hf", "atoms_like_it_with_itself": 3, "bond_lengths_ang": {"C": [1.41], "Hf": [1.91]}, "height_over_the_clean_face's_outermost_heavy_atom_ang": 1.2, "binding_energy_eV": {"r²SCAN": 536.29, "HSE06": 536.25, "PBEsol": 536.41}, "shifts": [{"from": "the substrate's own line", "eV": {"r²SCAN": -1.92, "HSE06": -1.92, "PBEsol": -1.75}, "initial-state_part_in_r²SCAN_eV": -1.44, "final-state_part_in_r²SCAN_eV": -0.48}, {"from": "free Hf(OEt)4's O bonded to C and Hf (the mean of 4 such atoms, at 536.63 eV in r²SCAN, which lie from 536.56 to 536.74)", "eV": {"r²SCAN": -0.34, "HSE06": -0.36, "PBEsol": -0.33}, "initial-state_part_in_r²SCAN_eV": 0.24, "final-state_part_in_r²SCAN_eV": -0.58}], "in_r²SCAN": {"bader_charge_without_and_with_the_hole_e": [-1.21, -0.69], "species'_gain_of_bader_electrons_with_the_hole": 0.1, "range_of_the_like_atoms'_initial-state_shifts_from_this_one_eV": [-0.23, 0.03], "correction_for_the_hole's_images_already_included_eV": 1.55}}, {"line": "C 1s", "atom": "C6", "which_is": "C in C8H20HfO4, bonded to 3 H and C", "atoms_like_it_with_itself": 3, "bond_lengths_ang": {"H": [1.09, 1.09, 1.09], "C": [1.52]}, "height_over_the_clean_face's_outermost_heavy_atom_ang": -0.4, "binding_energy_eV": {"r²SCAN": 289.68, "HSE06": 289.69, "PBEsol": 289.67}, "shifts": [{"from": "free Hf(OEt)4's C bonded to 3 H and C", "eV": {"r²SCAN": -0.69, "HSE06": -0.7, "PBEsol": -0.72}, "initial-state_part_in_r²SCAN_eV": 0.03, "final-state_part_in_r²SCAN_eV": -0.72}], "in_r²SCAN": {"bader_charge_without_and_with_the_hole_e": [0.1, -1.12], "species'_gain_of_bader_electrons_with_the_hole": 0.04, "range_of_the_like_atoms'_initial-state_shifts_from_this_one_eV": [-0.19, 0.27], "correction_for_the_hole's_images_already_included_eV": 1.48}}, {"line": "C 1s", "atom": "C7", "which_is": "C in C8H20HfO4, bonded to 3 H and C", "atoms_like_it_with_itself": 1, "bond_lengths_ang": {"H": [1.09, 1.09, 1.09], "C": [1.51]}, "height_over_the_clean_face's_outermost_heavy_atom_ang": 1.2, "binding_energy_eV": {"r²SCAN": 290.76, "HSE06": 290.78, "PBEsol": 290.71}, "shifts": [{"from": "free Hf(OEt)4's C bonded to 3 H and C", "eV": {"r²SCAN": 0.38, "HSE06": 0.39, "PBEsol": 0.32}, "initial-state_part_in_r²SCAN_eV": 1.02, "final-state_part_in_r²SCAN_eV": -0.64}], "in_r²SCAN": {"bader_charge_without_and_with_the_hole_e": [-0.04, -1.11], "species'_gain_of_bader_electrons_with_the_hole": 0.08, "correction_for_the_hole's_images_already_included_eV": 1.54}}, {"line": "Si 2p3/2", "atom": "Si8", "which_is": "surface Si bonded to 3 O, and to O of the species", "atoms_like_it_with_itself": 1, "bond_lengths_ang": {"O": [1.61, 1.62, 1.63], "species O": [1.64]}, "height_over_the_clean_face's_outermost_heavy_atom_ang": -1.6, "binding_energy_eV": {"r²SCAN": 108.83, "HSE06": 108.89, "PBEsol": 108.57}, "shifts": [{"from": "the substrate's own line", "eV": {"r²SCAN": -0.03, "HSE06": -0.02, "PBEsol": -0.02}, "initial-state_part_in_r²SCAN_eV": -0.04, "final-state_part_in_r²SCAN_eV": 0.01}], "in_r²SCAN": {"bader_charge_without_and_with_the_hole_e": [3.23, 3.49], "correction_for_the_hole's_images_already_included_eV": 1.42}}, {"line": "O 1s", "atom": "O9", "which_is": "surface O bonded to Si, and to Hf of the species", "atoms_like_it_with_itself": 1, "bond_lengths_ang": {"Si": [1.59], "species Hf": [2.01]}, "height_over_the_clean_face's_outermost_heavy_atom_ang": -0.7, "binding_energy_eV": {"r²SCAN": 536.16, "HSE06": 536.15, "PBEsol": 536.19}, "shifts": [{"from": "the substrate's own line", "eV": {"r²SCAN": -2.04, "HSE06": -2.02, "PBEsol": -1.98}, "initial-state_part_in_r²SCAN_eV": -1.57, "final-state_part_in_r²SCAN_eV": -0.47}], "in_r²SCAN": {"bader_charge_without_and_with_the_hole_e": [-1.5, -0.85], "correction_for_the_hole's_images_already_included_eV": 1.46}}], "agreement_of_the_functionals": {"shifts_whose_sign_they_agree_on": 10, "shifts_whose_sign_they_disagree_on": 0, "other_shifts_within_0.1_eV_of_zero_in_one_or_more": 1, "their_mean_span": "0.07 eV, or 9% of the shifts' mean size"}, "clean_face's_top_atoms'_binding_energies_in_r²SCAN_eV": ["O bonded to H and Si, 0.0 Å deep: 537.80", "O bonded to H and Si, 0.4 Å deep: 538.92", "Si bonded to 4 O, 1.7 Å deep: 108.88", "O bonded to 2 Si, 2.8 Å deep: 538.15"], "structure": {"about": "In Å, with z along the outward normal. The atoms with lines are numbered, and the rest of the species and the slab's nearest atoms follow.", "cell_ang": [[16.904, 0.0, 0.0], [-0.008, 17.164, 0.0], [0.0, 0.0, 26.0]], "atoms": ["Hf1 0.00 0.00 0.00", "O2 0.80 2.13 -0.96", "C3 -0.94 -3.10 0.26", "C4 0.62 3.40 -0.30", "O5 -0.61 -1.75 0.47", "C6 -1.29 -3.37 -1.19", "C7 1.89 3.82 0.41", "Si8 1.60 1.95 -2.38", "O9 -1.37 0.41 -1.41", "H -1.54 -4.42 -1.33", "H -2.15 -2.77 -1.49", "H -0.45 -3.12 -1.84", "H -1.78 -3.36 0.91", "H -0.09 -3.72 0.57", "C 4.02 -0.73 0.49", "C 3.00 -1.15 -0.55", "O 1.84 -0.36 -0.45", "H 3.61 -0.87 1.49", "H 4.28 0.32 0.36", "H 4.93 -1.33 0.39", "H 2.75 -2.21 -0.44", "H 3.42 -1.03 -1.56", "H 2.19 3.05 1.12", "H 2.71 3.96 -0.30", "H 1.71 4.74 0.96", "H 0.30 4.13 -1.04", "H -0.19 3.24 0.41", "C 0.70 1.76 3.72", "C -0.45 1.08 3.00", "O -0.23 1.04 1.62", "H 1.64 1.22 3.53", "H 0.82 2.79 3.37", "H 0.53 1.78 4.79", "H -0.59 0.06 3.39", "H -1.38 1.63 3.19", "Si -2.11 1.37 -2.43", "O 3.20 1.86 -2.20", "O 1.02 0.60 -3.07", "O 1.35 3.32 -3.23", "H 3.00 6.22 -0.45", "H 5.73 -2.46 -1.82", "O -1.36 1.27 -3.90", "O -3.69 1.02 -2.53", "O -2.12 2.94 -1.98", "O 5.13 -3.19 -1.57", "O 5.61 0.95 -2.01", "H -3.92 0.08 -2.62", "O 3.46 6.62 -1.19", "O 4.19 0.37 -4.11", "Si -0.12 0.28 -4.20", "O 1.64 5.97 -3.04", "Si 4.53 1.53 -3.04", "O -0.27 -7.11 -2.05", "O -0.73 -1.26 -4.32", "Si 1.85 4.65 -4.00", "O -5.27 -2.20 -1.14", "H -4.96 -1.56 -0.50", "O 7.09 -1.18 -2.03", "O -3.40 -5.71 -3.66"]}, "run_times": ["the ground state of a slab in VASP, in PBEsol and then r²SCAN and then HSE06, with its answer to a field (235 atoms): 6,210 s on 16 vCPUs (AMD EPYC).", "a core hole of a slab in VASP, in PBEsol and then r²SCAN and then HSE06, 9 runs (235 atoms): 3,857 to 6,309 s each on 16 vCPUs (AMD EPYC, Intel Xeon)."]}